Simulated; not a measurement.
{"formula": "BP", "space_group": "F-43m", "property": "vacancy", "of": {"defect": "P vacancy", "charge": 0}, "method": {"name": "r²SCAN supercell, relaxed in a fixed cell", "program": "our DFT code", "known_error": "In 25 pure metals the vacancy's energy was 0.3 eV from the measured one on average and up to 1.1 eV off, and five vacancies other than O's in compounds with a gap were 0.2 to 1.1 eV too low; no alloy or metallic compound was checked, and of magnetic compounds only two oxides, whose O vacancies were 0.3 and 0.9 eV too high."}, "notes": ["It is in a supercell of 72 atoms that repeats every 10.1 Å.", "In the compound the chemical potential of P is at most its element's, and wherever it is lower, the vacancy costs less by as much.", "Only the neutral defect was calculated, though in a crystal with a gap a charged one may cost less.", "The remaining notes are on the crystal's structure and ground state.", "The gap in r²SCAN is typically 20 to 30% too narrow, by our tests."], "caution": "Some of these results are doubtful; see the notes after them.", "values": {"formation_energy_with_its_atom_put_in_its_element_eV": 6.04, "the_same_with_no_atom_moved_eV": 6.49, "element_as": "black P (space group Cmce; measured enthalpies start from red P or else from white P, which lies higher)", "change_of_net_moment_muB": 1.0, "is_lower_by_another_search": true}, "structure": {"cell": {"a": 4.537}, "sites": [["B", "4a", 0, 0, 0], ["P", "4c", 0.25, 0.25, 0.25]], "relaxed_in": "r²SCAN", "starting_structure": "a measured one from the Crystallography Open Database"}, "ground_state": {"method": "r²SCAN", "program": "our DFT code", "energy_above_hull_meV_per_atom": 0, "magnetic_order": "none"}, "notes_on_the_results": {"notes": ["Relaxing moves the nearest atoms: 4 B by 0.14 Å outwards on average.", "The crystal's gap in r²SCAN is 1.41 eV, and the vacancy leaves 1.0 electrons in it, about 0.9 eV above the valence band. Its empty levels lie down to about 0.2 eV under the conduction band.", "A learned potential (PET-OMat) gave DFT its first guess, and found no other low minimum by pushing the atoms around this vacancy.", "Our separate study of its charges, by VASP in the same functional, gave the neutral vacancy 5.71 eV against its element. So a lower form may have been missed here, though that study's supercell and single k-point may account for a few tenths of an eV."]}, "run_times": {"this_property": ["The learned potential PET-OMat, relaxations of a supercell with a vacancy (71 atoms, 1 defect position): 34 s on 16 vCPUs (AMD EPYC).", "Our DFT code, r²SCAN relaxation in a fixed cell, 3 runs (9 k-points): from 24 s (72 atoms, 4 steps) to 2.2 min (71 atoms, spin-polarised, 4 steps) on 16 vCPUs, summing to 4.2 min.", "Our DFT code, r²SCAN single point, 4 runs (71 atoms, spin-polarised): from 23 s (9 k-points) to 83 s (3×3×3 k-mesh) on 16 vCPUs (AMD EPYC), summing to 3.3 min.", "Our DFT code, r²SCAN single point, 2 runs (2 atoms): 1 s (324 k-points) and 4 s (972 k-points) on 4 vCPUs (AMD EPYC).", "Together these used 2.1 vCPU-hours.", "Its runs, timed or not, include those on the perfect crystal, but not any shared ones behind its element's energy."]}}